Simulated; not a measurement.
{"formula": "Ba3O(CO4)", "space_group": "I4/mcm", "property": "orbital make-up of the electronic states", "method": {"name": "r²SCAN, with Löwdin's projections of the states", "program": "our DFT code", "known_error": "In our tests on 61 crystals, our DFT code and VASP agreed within 0.05 eV on a centre and 1 point on a share nine times in ten, but another choice of orbitals often changes a share by 10 to 60% of itself, and typically moves a centre by 0.1 eV, or by 0.3 for an early metal's d and 0.7 for a metal's p."}, "notes": ["Our DFT code projects the states on free atoms' orbitals, made orthogonal by Löwdin's method, and our own script averages over energy, so counts and shares are approximate.", "A shell's centre is the mean energy of the middle 80% of its filled states, over all its element's atoms, and its marks are the means around their 10% and 90% points. Its count includes its share of the bonds, so a formally empty shell has one too.", "What a shell has below the lowest energy that is counted, as in the 2s bands of N, O and F, is left out, so its count can be short.", "Energies are from the valence-band top, and states are counted down to −12 eV, or −17 for Ba 5p. A shell may have gaps between its marks, so its centre is a mean and needn't be a level. Weight in a distant band can pull a mark far out, and the centre too.", "The shares of the highest filled and the lowest empty state are means over any states that are degenerate with them. Those within 0.3 eV can differ, since a flatter band nearby can outweigh that state.", "The rest of the states lies in shells that aren't named, such as most elements' outer s, or in no orbital, as between the atoms. Most metals' empty p shells aren't projected on, so their neighbours' counts and shares take in part of that weight.", "The empty d shell of Ba is projected on for the shares, and not for the counts.", "The d shell of Ba is wide enough to take in part of the neighbours' states, so its weight in the filled states can be too high.", "These states are calculated without spin–orbit coupling, which would split Ba 5p.", "The remaining notes are on the crystal's structure and ground state.", "The gap in r²SCAN is typically 20 to 30% too narrow, by our tests."], "structure": {"cell": {"a": 7.259, "c": 10.525}, "sites": [["Ba", "4a", 0, 0, 0.25], ["Ba", "8h", 0.1813, 0.6813, 0], ["C", "4b", 0, 0.5, 0.25], ["O", "4c", 0, 0, 0], ["O", "16l", 0.1122, 0.6122, 0.3282]], "relaxed_in": "r²SCAN", "starting_structure": "a calculated one from the Alexandria database"}, "values": {"filled_shells": {"Ba 5p": {"electrons_per_atom": 5.9, "centre_eV": -11.16, "lower_mark_eV": -11.8, "upper_mark_eV": -10.1}, "C 2p": {"electrons_per_atom": 1.2, "centre_eV": -5.77, "lower_mark_eV": -6.3, "upper_mark_eV": -5.6}, "O 2p": {"electrons_per_atom": 5.1, "centre_eV": -2.08, "lower_mark_eV": -6.4, "upper_mark_eV": -0.4}}, "shares_within_0.3_eV_of_the_valence_band_top_percent": {"O 2p": 91, "Ba 5d": 3, "the rest": 6}, "shares_within_0.3_eV_of_the_conduction_band_bottom_percent": {"Ba 5d": 90, "O 2p": 3, "C 2p": 1, "the rest": 6}, "shares_of_the_highest_filled_state_percent": {"O 2p": 92, "Ba 5d": 1, "the rest": 7}, "shares_of_the_lowest_empty_state_percent": {"Ba 5d": 92, "O 2p": 2, "C 2p": 1, "the rest": 6}}, "ground_state": {"method": "r²SCAN", "program": "our DFT code", "energy_above_hull_meV_per_atom": 57, "magnetic_order": "none"}, "notes_on_the_results": {"notes": ["The highest energy at which Ba 5p holds most of the states is −10.54 eV, and the next band begins 2.10 eV above that."]}, "run_times": {"this_property": ["Our DFT code, r²SCAN single point with density of states, 2 runs (18 atoms, 5×5×5 k-mesh, 11×11×11 k-mesh for the density of states): 24 to 27 s each on 16 vCPUs (AMD EPYC).", "Of these, the runs added for the analysis of the shells (methods run: r²SCAN) used 6.4 vCPU-minutes.", "Of these, the runs added for the analysis of the band edges (methods run: r²SCAN) used 7.2 vCPU-minutes.", "A calculation may also rest on runs that weren't added for it."]}}